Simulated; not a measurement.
{"formula": "BaAl2Si2O8", "space_group": "P-3", "property": "refractive index and optical absorption", "method": {"name": "r²SCAN by independent particles, moved to HSE06's gap, without excitons, local fields, phonons or spin–orbit coupling", "program": "dft", "known_error": "In our tests on 54 crystals with direct gaps over 1.2 eV, it missed the refractive index measured below the gap by 3% on average, while Abbe numbers were about a quarter too high, and absorption near the edge was often only half the measured."}, "notes": ["The onsets share the error of HSE06's gap. In our tests on 19 crystals other than halides to which it gave over 6 eV, HSE06 missed the measured gap, mostly an edge of absorption, by 0.65 eV on average, and was usually too narrow.", "The remaining notes are on the crystal's structure and ground state.", "The gap in r²SCAN is typically 20 to 30% too narrow, by our tests."], "values": {"refractive_index_at_long_wavelengths": 1.56, "electronic_permittivity": 2.43, "refractive_index_at_589_nm": 1.57, "birefringence_at_long_wavelengths": 0.007, "birefringence_at_589_nm": 0.007, "abbe_number": 74, "onset_of_direct_absorption_at_1_per_μm_eV": 7.32, "onset_above_band_gap_eV": 0.61, "onset_of_direct_absorption_at_10_per_μm_eV": 8.25, "direct_absorption_at_589_nm_per_μm": 0, "efficiency_of_an_ideal_solar_cell_0.5_μm_thick_by_direct_absorption_percent": 0.0}, "measured": ["Measured on BaAl2Si2O8 (celsian, C2/c): refractive index 1.59 (at 589 nm, single listed value).", "Measured on BaAl2Si2O8 (celsian, C2/c): refractive index 1.59 (at 589 nm, mean over optical directions).", "Measured on BaAl2Si2O8 (celsian, C2/c): size of the birefringence 0.01 (at 589 nm)."], "structure": {"cell": {"a": 5.299, "c": 7.822}, "sites": [["Ba", "1a", 0, 0, 0], ["Al", "2d", "1/3", "2/3", 0.2951], ["Si", "2d", "1/3", "2/3", 0.7158], ["O", "2d", "1/3", "2/3", 0.5128], ["O", "6g", 0.0112, 0.4387, 0.7925]], "relaxed_in": "r²SCAN", "starting_structure": "a calculated one from the Materials Project"}, "ground_state": {"method": "r²SCAN", "program": "dft", "energy_above_hull_meV_per_atom": 0, "magnetic_order": "none"}, "notes_on_the_results": {"notes": ["Every transition is moved up by 1.15 eV, which makes the least direct gap 6.88 eV, as in HSE06. The band gap in HSE06 is 6.71 eV, and without phonons nothing is absorbed between the two.", "The transition across r²SCAN's least direct gap, at Γ, is weak: its Kane energy 2|p|²/m is 0.42 eV, as a mean over polarisations (0.63 across c and 0.00 along c). That is summed over the 2 transitions within about 0.03 eV of the lowest. The first transition at that point whose mean Kane energy is 1 eV or more lies 0.99 eV higher.", "Direct absorption that is under 1 per μm, but can still matter in a thick piece, begins at the least direct gap of 6.88 eV.", "Some polarisation reaches 1 per μm at 7.16 eV, and at 7.97 eV all of them do, a spread of 0.81 eV. By axis, it is first reached at 7.16 eV across c and 7.97 eV along c.", "Up to 14 eV, the mean ε₂, smoothed, has peaks of 1.9 at 9.2 eV, 2.8 at 10.8 eV and 2.4 at 13.1 eV."]}, "run_times": {"this_property": ["HSE06 single point (13 atoms, 24 k-points): 14 s on 16 vCPUs (AMD EPYC).", "r²SCAN single point with independent-particle optics, 2 runs (13 atoms, 81 k-points): 5 s (1 k-point for the optics, 33 empty bands) and 4.9 min (49 empty bands) on 4 vCPUs.", "Together these used 24 vCPU-minutes."]}}